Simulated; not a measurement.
{"property": "binding energies and charge levels of a defect pair", "host": "bixbyite In₂O₃", "formula": "In2O3", "space_group": "Ia-3", "defect": "Hf on a site of In next to a vacancy of O", "symbol": "Hf_In–v_O", "method": "The defects' values and the gaps are calculated by DFT, and not measured. The main ones are the hybrid HSE06's, with PBE0's and r²SCAN's beside them where those were obtained. The program is the DFT code, a plane-wave PAW code, at 420 eV, with one mean-value k-point in each supercell. In every functional the cell is held at r²SCAN's lattice, and the host's sites and the distances between them are r²SCAN's. At each charge r²SCAN relaxed many starts in the small cell (sites, bonds made or broken, spins and random moves), and the best of those in the main cell. HSE06 then relaxed the best few at the charges that might be stable, with further starts where a carrier might settle on one atom. PBE0, whose gap is wider, relaxed HSE06's lowest states again. Charged cells have Kumagai and Oba's correction (Phys. Rev. B 89, 195205), by our own code, with the static permittivity. Band edges are the perfect crystal's in the same functional, a hybrid's from a coarse mesh plus r²SCAN's change to a fine one, and they aren't shifted to the measured gap. As a check of the size, r²SCAN's lowest structures were relaxed again in the large cell. There is no spin–orbit coupling, dispersion term or vibrational energy. Each run's spin is collinear and fixed. Open shells with no net spin were tried only on dangling bonds in a covalent crystal, or where some moments had turned over by themselves. Holes on separate anions were mostly tried only with parallel spins, so their net spin is undecided.", "known_error": "Against 60 measured levels of pairs, most of them in Si and none a deep one in an oxide, this method's HSE06 missed by 0.09 eV on average and by at most 0.42, so close levels or spins may be in the wrong order, and 14 of the 60 came out metastable or at or beyond a band's edge. Against 18 measured binding energies HSE06 missed by 0.21 eV on average and by at most 0.74, nearly always binding too strongly. Other functionals' values weren't checked against measurements. Levels in wide-gap oxides and nitrides are probably less sure, since they move with the share of exact exchange. The large cell moved about 95% of r²SCAN's levels and bindings by 0.09 eV or less, though it tends to move a layered host's further. Searching 61 defects again, with three times the random moves, found a lower state in HSE06 for 5 of them, by 0.2 to 0.5 eV, and at 7 of 183 stable charges.", "definitions": "The two parts are nearest neighbours of their kinds of site, and an interstitial lies beside its partner or on an atom beside it. A binding energy is the separate parts' energy less the pair's, so it's positive where they attract. At a fixed charge the parts share it in the cheapest way that their counted states allow, which may leave a hole (h⁺) or an electron (e⁻) to the crystal. At a given Fermi level each has its own stable charge, and electrons come and go at that level. A neutral defect is the lowest of its neutral state and its charged ones with their carriers given to the crystal, at the band's edge or self-trapped. Each charge has the lowest sites, shape and spin that were found for it, so a level may join states on unlike sites. Levels are thermodynamic. Stable charges, structures and unlabelled values are HSE06's. A level at or just beyond an edge is of a localised state, and may lie inside the real gap, above all where HSE06's is too narrow. Another functional's values are for the same charges, from its own valence band, and may lie outside its own gap. They're left out where no such state was obtained in it, or its lowest isn't counted. A state isn't counted if a carrier has over 30% of its weight spread on the far half of the atoms, so shallow, hydrogen-like levels are missing, and such a donor or acceptor shows as charged across the gap. Nor is one in which the host breaks down at an extreme charge, by joining its anions with more holes than the parts bring or by further atoms leaving their sites, though most that have a milder charge's shape do count, as do most pairs with v_O at +2. Such states weren't searched in full. A state's energy is its cell's less the perfect cell's, with its electrons exchanged at the valence band's top and no reservoir for its atoms. Its nearest atoms are in Å from its middle. An atom's moment is the spin in its share of the cell, which can be a neighbour's dangling bond's. A small v is a vacancy.", "band_gap_eV": {"HSE06": 2.6, "PBE0": 3.3, "r2SCAN": 1.66}, "binding_energies": {"at_fixed_charge": [{"reaction": "Hf_In(+1) + v_O(+2) → Hf_In–v_O(+3)", "binding_eV": {"HSE06": -1.02, "PBE0": -1.02, "r2SCAN": -1.01, "r2SCAN_in_the_large_cell": -1.01}}, {"reaction": "Hf_In(+1) + v_O(+1) → Hf_In–v_O(+2)", "binding_eV": {"HSE06": -0.82, "PBE0": -0.82, "r2SCAN": -0.8}}, {"reaction": "Hf_In(+1) + v_O(+1) + e⁻ → Hf_In–v_O(+1)", "binding_eV": {"HSE06": -0.59}}], "by_fermi_level_in_HSE06": [{"fermi_level": "the host's own trapped hole's", "reaction": "Hf_In(+1) + v_O(+2) → Hf_In–v_O(+3)", "binding_eV": {"HSE06": -1.02}}, {"fermi_level": "mid-gap", "reaction": "Hf_In(+1) + v_O(+2) → Hf_In–v_O(+3)", "binding_eV": {"HSE06": -1.02}}, {"fermi_level": "the conduction band's bottom", "reaction": "Hf_In(+1) + v_O(+1) + e⁻ → Hf_In–v_O(+1)", "binding_eV": {"HSE06": -0.59}}], "between_neutral_defects_in_HSE06": {"binding_eV": {"HSE06": -0.59}, "with_their_carriers_in_the_crystal": ["Hf_In–v_O(+1)", "Hf_In(+1)", "v_O(+1)"]}, "further_apart_in_r2SCAN": {"charge": 3, "about": "Some pairings beyond nearest neighbours, on the nearest pair's kinds of site, each relaxed once at its spin, with no search. A negative energy means that it's bound more strongly.", "pairings": [{"sites_apart_Å": 3.83, "energy_above_the_nearest_pair_eV": {"r2SCAN": -0.3}}, {"sites_apart_Å": 4.03, "energy_above_the_nearest_pair_eV": {"r2SCAN": -0.43}}, {"sites_apart_Å": 4.28, "energy_above_the_nearest_pair_eV": {"r2SCAN": -0.48}}, {"sites_apart_Å": 4.3, "energy_above_the_nearest_pair_eV": {"r2SCAN": -0.49}}, {"sites_apart_Å": 4.31, "energy_above_the_nearest_pair_eV": {"r2SCAN": -0.36}}, {"sites_apart_Å": 4.34, "energy_above_the_nearest_pair_eV": {"r2SCAN": -0.35}}, {"sites_apart_Å": 4.78, "energy_above_the_nearest_pair_eV": {"r2SCAN": -0.43}}, {"sites_apart_Å": 4.98, "energy_above_the_nearest_pair_eV": {"r2SCAN": -0.4}}]}}, "stable_charges_in_HSE06": [3, 2, 1], "charge_transition_levels": [{"transition": "(+3/+2)", "above_valence_band_eV": {"HSE06": 2.32, "PBE0": 2.72, "r2SCAN": 1.48}, "below_conduction_band_in_HSE06_eV": 0.28}, {"transition": "(+2/+1)", "above_valence_band_eV": {"HSE06": 2.37, "PBE0": 2.76, "r2SCAN": 1.6}, "below_conduction_band_in_HSE06_eV": 0.23}], "parts_alone": {"Hf_In": {"stable_charges_in_HSE06": [1], "charge_transition_levels": []}, "v_O": {"stable_charges_in_HSE06": [2, 1], "charge_transition_levels": [{"transition": "(+2/+1)", "above_valence_band_eV": {"HSE06": 2.52, "PBE0": 2.93, "r2SCAN": 1.69}, "below_conduction_band_in_HSE06_eV": 0.08}], "levels_at_or_just_beyond_an_edge_in_HSE06": [{"transition": "(+1/0)", "above_valence_band_eV": {"HSE06": 2.7, "PBE0": 3.09, "r2SCAN": 1.88}, "below_conduction_band_in_HSE06_eV": -0.09, "below_conduction_band_in_PBE0_eV": 0.21}]}}, "states": [{"method": "HSE06", "charge": 3, "stable_for_fermi_levels_eV": [0.0, 2.32], "net_spin_μB": 0, "structure": "One Hf lies on a 6-fold site of In, with 5 O at 1.94 to 2.15 Å. A 4-fold site of O is empty, 2.40 Å from the Hf.", "energy_eV": {"HSE06": -9563.646}, "of_which_Kumagai_Oba_correction_eV": 1.372, "nearest_atoms": ["Hf 0.67 -0.77 0.62", "O 2.12 -1.61 1.62", "O -0.16 0.69 1.73", "O 1.87 0.35 -0.58", "O -0.18 -1.79 -0.93", "O -0.61 -2.07 1.76", "In -1.73 1.99 1.06", "In -1.70 -0.80 -2.11", "In 1.10 1.65 -2.15", "O -0.27 0.33 -3.20", "O -2.48 2.85 -0.64"], "next_state_found": {"method": "HSE06", "higher_by_eV": {"HSE06": 0.08}, "net_spin_μB": 0, "structure": "One Hf lies on a 6-fold site of In, with 5 O at 1.94 to 2.09 Å. A 4-fold site of O is empty, 2.38 Å from the Hf. Of the host's other atoms, these have drawn apart: In–O from 2.23 to 2.92 Å."}}, {"method": "HSE06", "charge": 2, "stable_for_fermi_levels_eV": [2.32, 2.37], "net_spin_μB": 1, "structure": "One Hf lies on a 6-fold site of In, with 5 O at 1.95 to 2.16 Å. A 4-fold site of O is empty, 2.37 Å from the Hf. Its largest moments, in μB, are 0.15 on In and 0.12 on In.", "energy_eV": {"HSE06": -9561.321}, "of_which_Kumagai_Oba_correction_eV": 0.667, "nearest_atoms": ["Hf 0.66 0.76 -0.63", "O 2.11 1.61 -1.62", "O -0.14 -0.64 -1.88", "O 1.92 -0.32 0.54", "O -0.15 1.84 0.92", "O -0.60 2.10 -1.76", "In -1.67 -1.92 -0.95", "In -1.68 0.72 2.04", "In 1.03 -1.61 2.09", "O -0.27 -0.32 3.27", "O -2.54 -2.93 0.65"], "next_state_found": {"method": "HSE06", "higher_by_eV": {"HSE06": 0.19}, "net_spin_μB": 1, "structure": "One Hf lies on a 6-fold site of In, with 5 O at 1.95 to 2.10 Å. A 4-fold site of O is empty, 2.37 Å from the Hf. No atom near it has a moment of 0.1 μB."}}, {"method": "HSE06", "charge": 1, "stable_for_fermi_levels_eV": [2.37, 2.6], "net_spin_μB": 0, "structure": "One Hf lies on a 6-fold site of In, with 5 O at 1.98 to 2.16 Å. A 4-fold site of O is empty, 2.35 Å from the Hf.", "energy_eV": {"HSE06": -9558.948}, "of_which_Kumagai_Oba_correction_eV": 0.201, "nearest_atoms": ["Hf 0.65 0.75 -0.63", "O 2.12 1.62 -1.63", "In -1.59 -1.80 -0.75", "O 1.99 -0.28 0.51", "O -0.08 -0.56 -2.02", "O -0.12 1.90 0.90", "In -1.66 0.62 1.93", "O -0.59 2.12 -1.76", "In 0.94 -1.56 2.01", "O -0.28 -0.31 3.33", "O -2.60 -3.00 0.69"], "next_state_found": {"method": "HSE06", "higher_by_eV": {"HSE06": 0.2}, "net_spin_μB": 0, "structure": "One Hf lies on a 6-fold site of In, with 5 O at 2.00 to 2.14 Å. A 4-fold site of O is empty, 2.33 Å from the Hf."}}], "search": {"charges_tried": [-1, 0, 1, 2, 3], "r2SCAN_relaxations_in_the_small_cell": 268, "r2SCAN_relaxations_in_the_main_cell": 19, "HSE06_relaxations": 9}, "host_crystal": {"lattice": "relaxed in r²SCAN", "primitive_cell_Å": ["5.0785 5.0785 5.0785", "5.0785 -5.0785 -5.0785", "-5.0785 5.0785 -5.0785"], "atoms_Å": ["In 0.0000 0.0000 0.0000", "In 0.0000 5.0785 0.0000", "In 0.0000 0.0000 -5.0785", "In 5.0785 0.0000 0.0000", "In -2.1945 5.0785 -2.5393", "In 7.2731 0.0000 -2.5393", "In 2.1945 0.0000 -2.5393", "In 2.8840 5.0785 -2.5393", "In 2.5393 2.8840 0.0000", "In 2.5393 2.1945 -5.0785", "In 7.6178 2.1945 0.0000", "In -2.5393 2.8840 -5.0785", "In 0.0000 2.5393 -7.2731", "In 5.0785 2.5393 2.1945", "In 5.0785 2.5393 -2.8840", "In 0.0000 2.5393 -2.1945", "O 0.9685 1.4232 -3.7361", "O 4.1100 3.6553 -1.3424", "O -0.9685 3.6553 -3.7361", "O 6.0471 1.4232 -1.3424", "O 0.9685 8.7339 -1.3424", "O 4.1100 -3.6553 -3.7361", "O -0.9685 6.5017 -1.3424", "O 6.0471 -1.4232 -3.7361", "O 1.3424 6.0471 -3.6553", "O 3.7361 -0.9685 -1.4232", "O 1.3424 4.1100 -1.4232", "O 3.7361 0.9685 -3.6553", "O 3.7361 6.0471 3.6553", "O 1.3424 -0.9685 -8.7339", "O 3.7361 4.1100 1.4232", "O 1.3424 0.9685 -6.5017", "O 1.4232 6.4210 0.9685", "O 3.6553 -1.3424 -6.0471", "O 3.6553 6.4210 -0.9685", "O 1.4232 -1.3424 -4.1100", "O 3.6553 3.7361 -4.1100", "O 1.4232 1.3424 -0.9685", "O 1.4232 3.7361 -6.0471", "O 3.6553 1.3424 0.9685"], "static_permittivity_in_r2SCAN_xx_yy_zz": [10.5, 10.5, 10.5], "supercells": {"small": {"atoms": 80, "nearest_image_Å": 10.2}, "main": {"atoms": 160, "nearest_image_Å": 14.4, "matrix": [[-1, 1, 0], [-1, -1, -2], [-1, -2, -1]], "k_point": [-0.02, 0.52, -0.25]}, "large": {"atoms": 320, "nearest_image_Å": 17.6}}}, "notes_on_the_results": {"notes_with_values_in_HSE06_unless_they_name_another_method": ["In HSE06 the host traps a hole by itself, 0.11 eV from the band's edge, so a further one that a defect holds no more than 0.05 eV deeper isn't counted."]}, "run_times": ["search of many r²SCAN relaxations, four at a time, in the small cell, 10 runs (79 to 80 atoms): 310 to 1,636 s each on 16 vCPUs (AMD EPYC, Intel Xeon).", "r²SCAN relaxation, in the main cell, 28 runs: 64 to 312 s each on 8 vCPUs (AMD EPYC, Intel Xeon).", "HSE06 band edges, in the primitive cell (40 atoms): 15 s on 32 vCPUs (AMD EPYC).", "r²SCAN band edges, in the primitive cell, 2 runs (40 atoms): 7 to 12 s each on 32 vCPUs (AMD EPYC).", "HSE06 relaxation, in the main cell, 10 runs: 6 to 14 s each on one H100.", "r²SCAN relaxation, in the large cell: 54 s on 32 vCPUs (AMD EPYC).", "r²SCAN relaxation, in the large cell, 3 runs: 7 to 13 s each on one H100.", "PBE0 relaxation, in the main cell, 4 runs: 6 to 13 s each on one H100.", "PBE0 band edges, in the primitive cell (40 atoms): 12 s on 32 vCPUs (AMD EPYC)."]}